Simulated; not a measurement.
{"formula": "Cs3RbMg2Br8", "space_group": "P-3m1", "property": "Bader charges", "method": {"name": "r²SCAN+rVV10, with Bader's analysis of the density", "program": "our DFT code", "known_error": "In our tests on over 100 crystals, our DFT code's and VASP's mean charges of an element differed by 0.01 e in the median, and by about 0.3 e at most, in perchlorates, where our DFT code's match a calculation with all the electrons."}, "notes": ["A Bader charge is not an oxidation state: in a salt it's usually smaller, and in an alloy it also counts how the atoms share the space.", "Our own script averages the atoms' charges, and gives any maximum of the density on a bond between two like atoms of a non-metal or metalloid to those atoms.", "The remaining notes are on the crystal's structure and ground state.", "The gap of a halide in r²SCAN+rVV10 is typically 25 to 35% too narrow, by our tests."], "structure": {"cell": {"a": 7.968, "c": 10.24}, "sites": [["Cs", "1a", 0, 0, 0], ["Cs", "2d", "1/3", "2/3", 0.3864], ["Rb", "1b", 0, 0, 0.5], ["Mg", "2d", "1/3", "2/3", 0.8149], ["Br", "2d", "1/3", "2/3", 0.0521], ["Br", "6i", 0.1713, 0.8287, 0.7083]], "relaxed_in": "r²SCAN+rVV10", "starting_structure": "a calculated one from the Alexandria database"}, "values": {"mean_charges_e": {"Cs": 0.88, "Rb": 0.82, "Mg": 1.69, "Br": -0.85}, "mean_basin_volumes_Å3": {"Cs": 43.7, "Rb": 25.9, "Mg": 6.3, "Br": 48.6}}, "ground_state": {"method": "r²SCAN+rVV10", "program": "our DFT code", "energy_above_hull_meV_per_atom": 80, "magnetic_order": "none"}, "run_times": {"this_property": ["Our DFT code, r²SCAN+rVV10 single point with Bader charges (14 atoms, 100 k-points): 39 s on 4 vCPUs (Intel Xeon)."]}}